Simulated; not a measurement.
{"formula": "PbF2", "space_group": "Fm-3m", "property": "surface energy and band edges", "of": {"face": "(1 1 0)", "termination": "PbF2, with PbF2 at 2.09 Å beneath it as cut"}, "method": {"name": "r²SCAN on a slab, with HSE06 for the band edges that are marked so", "program": "dft", "known_error": "In our tests on ten faces, ionisation energies were on average 0.4 eV off in HSE06 and 0.8 in r²SCAN, and up to 1.1 and 1.7 too low (MgO), and seven faces' affinities 0.3 and 0.4 eV off on average, and up to 0.9 and 1.2; the surface energy is untested."}, "notes": ["The band edges are the crystal's own, and leave out the face's states in the gap.", "The cut breaks 16.1 Pb–F (2.56 Å) bonds per nm², for the two new faces together.", "The slab is bare and stoichiometric. A learned potential (PET-OMat) chose its cut and starting positions, from which r²SCAN relaxed it, with its middle held. A reconstruction may have been missed.", "The remaining notes are on the crystal's structure and ground state.", "Without spin–orbit coupling, the gap in r²SCAN of a halide of Tl or Pb is typically about 10% too narrow.", "With spin–orbit coupling a gap in r²SCAN is usually too narrow, so it needn't be nearer the real one than the gap without."], "structure": {"cell": {"a": 5.921}, "sites": [["Pb", "4a", 0, 0, 0], ["F", "8c", 0.25, 0.25, 0.25]], "relaxed_in": "r²SCAN", "starting_structure": "a measured one from the Crystallography Open Database", "slab": {"atoms": 30, "thickness_A": 20.9, "surface_cell": {"a": 4.19, "b": 5.92, "gamma": 90.0}}}, "values": {"surface_energy_J_per_m2": 0.28, "ionisation_energy_eV": 6.51, "electron_affinity_eV": 1.58, "ionisation_energy_hse06_eV": 7.03, "electron_affinity_hse06_eV": 1.31, "gap_at_face_eV": 4.77, "empty_surface_states_below_conduction_bottom_eV": 0.16, "tensile_surface_stress_averaged_over_directions_N_per_m": 0.4, "outer_atoms_move_out_from_slab_middle_A": {"Pb": -0.1, "F": -0.16}}, "ground_state": {"method": "r²SCAN", "program": "dft", "energy_above_hull_meV_per_atom": 0, "magnetic_order": "none"}, "notes_on_the_results": {"notes": ["The values leave out spin–orbit coupling, which takes the crystal's gap from 4.93 to 4.52 eV, and can move both band edges.", "Another cut of this face gives 0.3 J/m²."]}, "run_times": {"this_property": ["The learned potential PET-OMat, first guess at the structure, which DFT may not use (3 atoms): 10 s on 4 vCPUs (AMD EPYC).", "The learned potential PET-OMat, screening and relaxations of candidate slabs, 3 runs (at most 128 atoms): from 49 s (1 face) to 56 s (7 faces) on 16 vCPUs (AMD EPYC), summing to 2.6 min.", "r²SCAN relaxation in a fixed cell, 3 runs (cell with vacuum): from 16 s (15 atoms, 16 k-points, 4 steps) to 28 s (21 atoms, 12 k-points, 5 steps) on 4 vCPUs (Intel Xeon), summing to 60 s.", "r²SCAN relaxation in a fixed cell, 5 runs (cell with vacuum): from 17 s (30 atoms, 12 k-points, 5 steps) to 33 s (60 atoms, 8 k-points, 5 steps) on 16 vCPUs (Intel Xeon), summing to 2.3 min.", "r²SCAN single point, 13 runs: from 5 s (3 atoms, 200 k-points) to 53 s (30 atoms, 15 k-points, cell with vacuum) on 4 vCPUs (Intel Xeon), summing to 4.2 min.", "r²SCAN single point, 3 runs (cell with vacuum): from 15 s (60 atoms, 10 k-points) to 29 s (42 atoms, 15 k-points) on 16 vCPUs (Intel Xeon), summing to 70 s.", "r²SCAN single point with band energies, 4 runs (cell with vacuum): from 15 s (21 atoms, 25 k-points, bands at 16 k-points) to 50 s (60 atoms, 10 k-points, bands at 21 k-points) on 16 vCPUs (Intel Xeon), summing to 2.3 min.", "r²SCAN single point with band energies (3 atoms, 5×5×5 k-mesh, bands at 1 k-point): 5 s on 4 vCPUs (Intel Xeon).", "HSE06 single point with band energies, 2 runs (3 atoms, 5×5×5 k-mesh): 5 s (bands at 3 k-points) and 6 s (bands at 1 k-point) on 16 vCPUs (AMD EPYC).", "HSE06 single point, 4 runs (cell with vacuum): from 6 s (15 atoms, 9 k-points) to 37 s (42 atoms, 6 k-points) on 16 vCPUs, summing to 80 s.", "Together these used 3.0 vCPU-hours.", "These runs were for 4 cuts of its faces together."]}}